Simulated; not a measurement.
{"material": "Ce(001) on Ti₂N(110) (anti-rutile structure)", "family": "metal films on conducting carbides and nitrides", "design": {"metal": "Ce(001)", "substrate": "Ti2N(110)"}, "interface": "Ce(001) on Ti₂N(110) (anti-rutile structure)", "metal_structure": "fcc", "model": "A clean film on a clean face, at 0 K. It is strained to a common cell with at least six of its atoms to a layer, and never to a smaller one or a multiple of that, even where the two lattices match, so it usually meets the face at many different sites. The work of adhesion is the work to part them, or twice the metal's surface energy if that is less. The contact angle follows from it by the Young–Dupré equation.", "method": "r²SCAN+rVV10 with PAW at 450 eV, in the DFT code. The learned potential PET-MAD searched for the face's reconstruction and the film's placing, and DFT relaxed the lowest that it found, with the ceramic's lower half held and the film's outer layers rigid. There is no dipole correction. Each material's crystal and surface energy, and an insulator's band edges, were calculated once beforehand, and aren't among this design's timed runs.", "check_against_measurements": {"summary": "The work of adhesion was compared with published wetting, mostly read at second hand (Samsonov 1980, Xiao 1996, Nicholas 1998, Frage 2002, and others). Nearly all is of liquid drops, whose works were divided by 0.78, the median ratio of the liquids' measured tensions to the calculated surface energies. Only six pairs on these crystals were scored, too few for a verdict. Changes between Ag, Cu, Co and Ni on TiN were 0.89 J/m² off, against 1.68 for predicting none. The one change of substrate was 2.7 J/m² off, against a single doubtful angle for Co on ZrN, so the least change is supported only for a change of metal. On TiN and TiC, Ag, Cu, Co and Sn came out 0.5 to 1.2 J/m² too high. Pairs that reacted in the laboratory or were disputed were left out, though some are allowed here, such as Co on TiC. The angle was not scored, and the height is unchecked. Those six are all on the rock salt structure. Two that were found later, Cu on Mo₂C and Ag on Ti₂SnC, were missed by 0.1 and 0.2 J/m². The second was calculated to wet fully, so its value is just twice silver's surface energy. The other structures are unchecked, as are films of Sb, Bi and compounds.", "properties": {"work of adhesion": {"bar": "missed, with an error in a change of 1.30 J/m² where at most 0.45 was allowed, on 4 independent changes where 8 were needed", "least_change_taken_as_resolved": "1.5 J/m²"}}}, "caution": "Some of these results are doubtful; see the notes after them.", "work_of_adhesion_J_per_m2": 2.92, "work_to_part_J_per_m2": 2.93, "work_to_part_before_sides_relax_J_per_m2": 3.58, "work_to_part_by_PET_MAD_J_per_m2": 2.34, "given_back_as_sides_relax_J_per_m2": {"film": 0.57, "ceramic": 0.08}, "contact_angle_degrees": 0, "metal_surface_energy_J_per_m2": 1.46, "ceramic_surface_energy_mean_of_both_faces_J_per_m2": 2.87, "first_layer_above_highest_ceramic_atom_angstrom": 1.73, "first_layer_to_nearest_ceramic_atom": {"Ce–Ti": {"least_angstrom": 2.69, "mean_angstrom": 3.05, "film_atoms": 10, "film_atoms_near_the_least": 3, "near_means_within_angstrom": 0.35}, "Ce–N": {"least_angstrom": 2.52, "mean_angstrom": 3.33, "film_atoms": 10, "film_atoms_near_the_least": 5, "near_means_within_angstrom": 0.35}}, "in_the_top_angstrom_of_a_cell_of_the_bare_face": "1 Ti", "area_angstrom2": 105.1, "film_principal_strains": [0.0329, -0.0467], "angle_as_laid_between_film_shortest_in_plane_bond_and_face_shortest_repeat_degrees": 24.8, "k_mesh": [4, 2, 1], "crystals": ["Ti₂N is indexed in P42/mnm, with a = 4.925 Å, c = 3.019 Å, as DFT relaxed it. It started from the Crystallography Open Database's entry 1100031, which PET-MAD relaxed first."], "structure_relaxed_by_PET_MAD": {"cell_angstrom": [[-6.965, 0.0, 0.0], [0.0, -15.093, 0.0], [0.0, 0.0, 29.647]], "elements": ["Ti", "Ti", "Ti", "Ti", "Ti", "N", "N", "N", "N", "N", "Ti", "Ti", "Ti", "Ti", "Ti", "Ti", "Ti", "Ti", "Ti", "Ti", "N", "N", "N", "N", "N", "Ti", "Ti", "Ti", "Ti", "Ti", "Ti", "Ti", "Ti", "Ti", "Ti", "Ti", "Ti", "Ti", "Ti", "Ti", "Ti", "Ti", "Ti", "Ti", "Ti", "N", "N", "N", "N", "N", "N", "N", "N", "N", "N", "Ti", "Ti", "Ti", "Ti", "Ti", "Ti", "Ti", "Ti", "Ti", "Ti", "N", "N", "N", "N", "N", "Ti", "Ti", "Ti", "Ti", "Ti", "Ti", "Ti", "Ti", "Ti", "Ti", "N", "N", "N", "N", "N", "Ti", "Ti", "Ti", "Ti", "Ti", "Ce", "Ce", "Ce", "Ce", "Ce", "Ce", "Ce", "Ce", "Ce", "Ce", "Ce", "Ce", "Ce", "Ce", "Ce", "Ce", "Ce", "Ce", "Ce", "Ce", "Ce", "Ce", "Ce", "Ce", "Ce", "Ce", "Ce", "Ce", "Ce", "Ce", "Ce", "Ce", "Ce", "Ce", "Ce", "Ce", "Ce", "Ce", "Ce", "Ce"], "positions_angstrom": [[-3.482, -12.077, 5.5], [-3.482, -9.058, 5.5], [-3.482, -6.04, 5.5], [-3.482, -3.021, 5.5], [-3.482, -0.002, 5.5], [-3.484, -10.567, 6.791], [-3.484, -7.548, 6.791], [-3.484, -4.53, 6.791], [-3.484, -1.511, 6.791], [-3.484, -13.586, 6.791], [-5.59, -10.567, 6.793], [-5.59, -7.548, 6.793], [-5.59, -4.53, 6.793], [-5.59, -1.511, 6.793], [-5.59, -13.586, 6.793], [-1.378, -10.567, 6.791], [-1.378, -7.548, 6.791], [-1.378, -4.53, 6.791], [-1.378, -1.511, 6.791], [-1.378, -13.585, 6.791], [-0.001, -12.076, 6.722], [-0.001, -9.058, 6.722], [-0.001, -6.039, 6.722], [-0.001, -3.02, 6.722], [-0.001, -0.002, 6.722], [-3.483, -12.076, 8.202], [-3.483, -9.057, 8.202], [-3.483, -6.038, 8.202], [-3.483, -3.02, 8.202], [-3.483, -0.001, 8.202], [-0.001, -12.075, 8.864], [-0.001, -9.056, 8.864], [-0.001, -6.037, 8.864], [-0.001, -3.019, 8.864], [-0.001, -0.0, 8.864], [-2.067, -10.565, 10.272], [-2.067, -7.546, 10.272], [-2.067, -4.528, 10.272], [-2.067, -1.509, 10.272], [-2.067, -13.584, 10.272], [-4.898, -10.565, 10.272], [-4.898, -7.546, 10.272], [-4.898, -4.528, 10.272], [-4.898, -1.509, 10.272], [-4.898, -13.584, 10.272], [0.0, -10.565, 10.272], [0.0, -7.546, 10.272], [0.0, -4.528, 10.272], [0.0, -1.509, 10.272], [0.0, -13.584, 10.272], [-3.482, -12.074, 10.272], [-3.482, -9.056, 10.272], [-3.482, -6.037, 10.272], [-3.482, -3.019, 10.272], [-3.482, 0.0, 10.272], [-0.002, -12.075, 11.68], [0.006, -9.056, 11.688], [0.004, -6.036, 11.687], [-0.001, -3.017, 11.694], [-0.005, -0.002, 11.679], [-3.447, -12.073, 12.345], [-3.465, -9.065, 12.348], [-3.493, -6.038, 12.342], [-3.488, -3.018, 12.336], [-3.472, 0.005, 12.335], [-3.464, -10.58, 13.803], [-3.484, -7.546, 13.798], [-3.497, -4.527, 13.771], [-3.486, -1.495, 13.775], [-3.462, -13.576, 13.793], [-5.534, -10.572, 13.681], [-5.561, -7.526, 13.741], [-5.586, -4.545, 13.777], [-5.573, -1.485, 13.714], [-5.544, -13.6, 13.674], [-1.362, -10.584, 13.822], [-1.399, -7.558, 13.686], [-1.412, -4.517, 13.756], [-1.404, -1.502, 13.729], [-1.38, -13.562, 13.732], [0.044, -12.077, 13.781], [0.028, -9.062, 13.797], [-0.023, -6.039, 13.797], [-0.005, -3.011, 13.806], [-0.007, 0.004, 13.8], [-3.482, -12.087, 15.184], [-3.445, -9.075, 15.147], [-3.439, -6.018, 15.163], [-3.585, -3.0, 15.116], [-3.471, 0.014, 15.125], [-9.193, -3.371, 17.327], [-6.734, -2.881, 16.307], [-11.206, -0.618, 17.688], [-7.441, -6.23, 16.349], [-12.153, -5.038, 17.248], [-8.497, -10.934, 17.224], [-6.809, -8.994, 16.308], [-10.692, -8.089, 17.776], [-7.429, -14.937, 16.385], [-13.335, -12.378, 16.314], [-11.684, -2.71, 19.595], [-8.626, -1.468, 19.263], [-6.365, 0.403, 19.01], [-9.937, -5.621, 19.25], [-7.234, -4.44, 19.659], [-11.585, -10.499, 18.749], [-8.642, -8.636, 19.54], [-5.93, -7.327, 19.373], [-10.072, -13.526, 18.726], [-7.382, -11.625, 19.585], [-9.415, -3.537, 21.837], [-6.63, -2.028, 21.837], [-10.808, -0.518, 21.837], [-8.023, -6.556, 21.837], [-12.201, -5.046, 21.837], [-9.415, -11.083, 21.837], [-6.63, -9.574, 21.837], [-10.808, -8.065, 21.837], [-8.023, -14.102, 21.837], [-12.201, -12.593, 21.837], [-11.505, -2.782, 24.147], [-8.719, -1.273, 24.147], [-5.933, 0.236, 24.147], [-10.112, -5.801, 24.147], [-7.326, -4.292, 24.147], [-11.505, -10.329, 24.147], [-8.719, -8.819, 24.147], [-5.933, -7.31, 24.147], [-10.112, -13.347, 24.147], [-7.326, -11.838, 24.147]]}, "structure_relaxed_by_DFT": {"cell_angstrom": [[-6.965, 0.0, 0.0], [0.0, -15.093, 0.0], [0.0, 0.0, 29.647]], "elements": ["Ti", "Ti", "Ti", "Ti", "Ti", "N", "N", "N", "N", "N", "Ti", "Ti", "Ti", "Ti", "Ti", "Ti", "Ti", "Ti", "Ti", "Ti", "N", "N", "N", "N", "N", "Ti", "Ti", "Ti", "Ti", "Ti", "Ti", "Ti", "Ti", "Ti", "Ti", "Ti", "Ti", "Ti", "Ti", "Ti", "Ti", "Ti", "Ti", "Ti", "Ti", "N", "N", "N", "N", "N", "N", "N", "N", "N", "N", "Ti", "Ti", "Ti", "Ti", "Ti", "Ti", "Ti", "Ti", "Ti", "Ti", "N", "N", "N", "N", "N", "Ti", "Ti", "Ti", "Ti", "Ti", "Ti", "Ti", "Ti", "Ti", "Ti", "N", "N", "N", "N", "N", "Ti", "Ti", "Ti", "Ti", "Ti", "Ce", "Ce", "Ce", "Ce", "Ce", "Ce", "Ce", "Ce", "Ce", "Ce", "Ce", "Ce", "Ce", "Ce", "Ce", "Ce", "Ce", "Ce", "Ce", "Ce", "Ce", "Ce", "Ce", "Ce", "Ce", "Ce", "Ce", "Ce", "Ce", "Ce", "Ce", "Ce", "Ce", "Ce", "Ce", "Ce", "Ce", "Ce", "Ce", "Ce"], "positions_angstrom": [[-3.482, -12.077, 5.5], [-3.482, -9.058, 5.5], [-3.482, -6.04, 5.5], [-3.482, -3.021, 5.5], [-3.482, -0.002, 5.5], [-3.484, -10.567, 6.791], [-3.484, -7.548, 6.791], [-3.484, -4.53, 6.791], [-3.484, -1.511, 6.791], [-3.484, -13.586, 6.791], [-5.59, -10.567, 6.793], [-5.59, -7.548, 6.793], [-5.59, -4.53, 6.793], [-5.59, -1.511, 6.793], [-5.59, -13.586, 6.793], [-1.378, -10.567, 6.791], [-1.378, -7.548, 6.791], [-1.378, -4.53, 6.791], [-1.378, -1.511, 6.791], [-1.378, -13.585, 6.791], [-0.001, -12.076, 6.722], [-0.001, -9.058, 6.722], [-0.001, -6.039, 6.722], [-0.001, -3.02, 6.722], [-0.001, -0.002, 6.722], [-3.483, -12.076, 8.202], [-3.483, -9.057, 8.202], [-3.483, -6.038, 8.202], [-3.483, -3.02, 8.202], [-3.483, -0.001, 8.202], [-0.001, -12.075, 8.864], [-0.001, -9.056, 8.864], [-0.001, -6.037, 8.864], [-0.001, -3.019, 8.864], [-0.001, -0.0, 8.864], [-2.067, -10.565, 10.272], [-2.067, -7.546, 10.272], [-2.067, -4.528, 10.272], [-2.067, -1.509, 10.272], [-2.067, -13.584, 10.272], [-4.898, -10.565, 10.272], [-4.898, -7.546, 10.272], [-4.898, -4.528, 10.272], [-4.898, -1.509, 10.272], [-4.898, -13.584, 10.272], [0.0, -10.565, 10.272], [0.0, -7.546, 10.272], [0.0, -4.528, 10.272], [0.0, -1.509, 10.272], [0.0, -13.584, 10.272], [-3.482, -12.074, 10.272], [-3.482, -9.056, 10.272], [-3.482, -6.037, 10.272], [-3.482, -3.019, 10.272], [-3.482, 0.0, 10.272], [0.0, -12.07, 11.676], [0.002, -9.058, 11.689], [0.002, -6.038, 11.685], [-0.005, -3.023, 11.67], [-0.005, -0.001, 11.653], [-3.469, -12.07, 12.355], [-3.472, -9.067, 12.364], [-3.496, -6.041, 12.353], [-3.491, -3.031, 12.335], [-3.492, 0.008, 12.325], [-3.465, -10.598, 13.811], [-3.484, -7.556, 13.804], [-3.495, -4.522, 13.77], [-3.493, -1.505, 13.73], [-3.484, -13.581, 13.771], [-5.552, -10.582, 13.743], [-5.57, -7.536, 13.758], [-5.589, -4.532, 13.773], [-5.576, -1.487, 13.677], [-5.563, -13.612, 13.684], [-1.362, -10.587, 13.812], [-1.399, -7.545, 13.729], [-1.404, -4.516, 13.758], [-1.415, -1.501, 13.694], [-1.403, -13.594, 13.678], [0.012, -12.097, 13.774], [0.011, -9.067, 13.78], [-0.011, -6.026, 13.788], [-0.009, -3.007, 13.751], [-0.016, -0.002, 13.737], [-3.468, -12.121, 15.192], [-3.46, -9.108, 15.157], [-3.476, -6.002, 15.137], [-3.545, -2.986, 15.104], [-3.492, -0.014, 15.092], [-9.147, -3.197, 17.42], [-6.72, -2.762, 16.241], [-11.707, -0.442, 17.681], [-7.32, -6.141, 16.354], [-12.195, -4.693, 17.512], [-8.571, -10.78, 17.443], [-6.85, -8.92, 16.303], [-10.634, -7.84, 17.744], [-7.592, -15.058, 16.286], [-13.617, -12.393, 16.271], [-11.508, -2.14, 19.808], [-8.413, -1.236, 19.376], [-6.526, 1.114, 19.223], [-9.932, -5.236, 19.564], [-7.031, -4.223, 19.597], [-11.334, -10.359, 18.232], [-8.598, -8.11, 19.644], [-5.725, -7.255, 19.645], [-9.976, -13.655, 18.596], [-7.35, -11.164, 19.836], [-9.266, -3.127, 21.852], [-6.481, -1.617, 21.852], [-10.66, -0.108, 21.852], [-7.874, -6.145, 21.852], [-12.052, -4.636, 21.852], [-9.266, -10.673, 21.852], [-6.481, -9.164, 21.852], [-10.66, -7.655, 21.852], [-7.874, -13.692, 21.852], [-12.052, -12.182, 21.852], [-11.356, -2.372, 24.162], [-8.57, -0.863, 24.162], [-5.784, 0.646, 24.162], [-9.963, -5.391, 24.162], [-7.177, -3.881, 24.162], [-11.356, -9.918, 24.162], [-8.57, -8.409, 24.162], [-5.784, -6.9, 24.162], [-9.963, -12.937, 24.162], [-7.177, -11.428, 24.162]]}, "work_of_adhesion_is_capped": "The calculated work to part is larger than the metal's own work of cohesion, so the work of adhesion is the latter. The work to part is the interface's, and a margin of under about 0.1 J/m² doesn't settle which would break first.", "notes_on_the_results": {"warnings": ["The first layer's atoms have moved sideways against one another by 0.8 Å in rms, so that layer has turned or rearranged under the rest of the film, and the results are for that structure. In PET-MAD this placing takes 2.34 J/m² to part, against a median of 2.33 for all 16."]}, "run_times": ["search of a film's placings with PET-MAD (130 atoms): 183 s on 16 vCPUs (AMD EPYC).", "r²SCAN+rVV10 relaxation of a slab, 10 runs (40 to 130 atoms): 4,018 to 5,524 s each on 16 vCPUs (AMD EPYC).", "r²SCAN+rVV10 relaxation of a slab, 2 runs (90 atoms): 127 to 200 s each on 16 vCPUs (AMD EPYC, Intel Xeon)."]}